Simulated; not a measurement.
{"property": "capture of carriers at a defect's level", "host": "α-quartz SiO₂", "formula": "SiO2", "space_group": "P3_221", "defect": "an interstitial O", "symbol": "O_i", "level": "(-1/-2)", "method": "Every value is calculated by DFT, and not measured, in our plane-wave PAW DFT code. Each is under its method's name: the screened hybrid HSE06; DD-r²SCAN, which is r²SCAN with a share of 1/ε∞ = 0.417 of unscreened exact exchange; the middle-range hybrid HISS; or plain r²SCAN, whose gap is too narrow. The cell has 144 sites, on r²SCAN's lattice, with one mean-value k-point and smooth cutoffs centred on 510 eV (HSE06 and HISS) and 540 eV (DD-r²SCAN and r²SCAN). Each charge's start came from a search of many sites, shapes and spins in r²SCAN and HSE06, on an earlier build. HSE06 relaxed those starts. To find two states that a downhill path joins, one charge's structure is then given the other charge and relaxed. Each method relaxed both states at those spins, and followed each along the line through the minima, with closed shells kept unpolarised. Lower electronic states were searched for at both minima's structures, and not at the other points. The points take a looser SCF tolerance than the default, which moved a test's energy by under 0.2 meV. Where the carrier leaves its orbital on the defect, the difference of the two curves is extended as a straight line. Levels have Kumagai and Oba's correction (Phys. Rev. B 89, 195205), and count from that method's own band edges. The ions beyond the cell are added, as a second vibration that a point charge displaces, to the relaxation energies, Huang–Rhys factors, light, barriers and cross-sections. Cross-sections follow Alkauskas, Yan and Van de Walle (Phys. Rev. B 90, 075202), on each method's anharmonic curves. All take HSE06's electron–phonon coupling with the bands within 26 meV of the edge, uncorrected for the cell's charge, and a point charge's Sommerfeld factor at HSE06's harmonic mean mass. That analysis is by our own code. There is no spin–orbit coupling, dispersion term, vibrational entropy or narrowing of the gap by vibrations.", "lab_check": {"result": "This kind missed most of the marks that were set before it was compared with measurements. Only its levels passed. The figures are HSE06's, mostly for Si, Ge and GaN, and no gate oxide or silicon nitride was checked.", "levels": "Passed in HSE06 and DD-r²SCAN, and missed in the other two. 55 of 57 were found, and missed by 0.13 eV on average (10% of the gap), and by up to 0.67. DD-r²SCAN's missed by 0.13, HISS's by 0.18 and r²SCAN's by 0.28. Differences within a host missed by 0.14 eV, which is 90% of their mean size, though those over 0.2 eV had the right sign in 93% of pairs. The only three in oxides (Ga₂O₃ and ZnO) were all about 0.4 eV too shallow (34 to 71% of their depth). HSE06's gaps of GaN and AlN are 8% too narrow, and the other hybrids' 5 to 16% too wide. Oxides' gaps may be further off.", "relaxation_energies": "Missed. 20 were too large by 0.17 eV on average (53% of the measured mean), as an offset and not a factor, and the other hybrids' were larger still. In GaN about 0.07 eV of that comes from how the measured ones are defined. Changes within a host were good to 28%, and those over 0.1 eV had the right sign in 96% of pairs. Ten phonon energies were 37% too low, largely as they leave out the ions beyond the cell.", "light": "Missed. All 16 energies were too low, by 0.45 eV on average (17%; DD-r²SCAN's missed by 12% and HISS's by 11%) and by up to 1.3 in ZnO, though changes over 0.2 eV within a host all had the right sign. Ten widths in GaN were within 11% on average, but their order was unreliable.", "cross_sections": "Missed badly. 30 of 44 got a value. The 16 that release under three times their relaxation energy were off by a median factor of 10, and by up to 10⁵. The other 14 were off by a median factor of about 6,000, and by up to 10¹⁰ or more, nearly all too low, as were all 7 at attractive centres.", "barriers": "Missed. The cross-sections' own had a value for only 11, which missed by 0.02 eV on average, or as much as their size. Of the 16 classical barriers on the curves, 8 were under 0.1 eV, and the rest were 0.12 to 2.3 eV. So a high barrier or a small cross-section here doesn't show that the real capture is slow."}, "known_error": "A random sample, of 69 levels of 25 defects, was repeated in HSE06 in a cell about twice as large, at one k-point. In gaps over 2 eV the levels moved by 0.3% of the gap on average, the relaxation energies by 1.5% of their mean and the barriers by 5% of theirs. In narrower gaps those were 1.3%, 7% and 27%, the last mostly in a few cases. Cross-sections typically moved under twofold, but at worst by over 10⁵ (in Ge). By the later, fuller set of those repeats, about one in nine distances between the minima, and one in seven Huang–Rhys factors, moved by 10% or more. Searching 26 crossings in all coordinates changed their barriers by about 20% of their mean, and lowered 5 by over 0.1 eV. In a small cell, VASP's HSE06 repeated 172 sums of the two relaxation energies to 0.3% of their mean in the wider gaps, and to 0.5% in the narrower. In one more it ended in another electronic state, and was 55% higher. A barrier that rests on an extended curve is rough. Searching 61 defects again, with three times the random moves, found a lower state at 7 of their 183 stable charges (4%).", "definitions": "Q is the mass-weighted distance along the straight line from the higher charge's minimum (x = 0) to the lower's (x = 1). A charge's relaxation energy is its energy at the other's structure above its own minimum. Its phonon energy is from the cell's curvature along Q about that minimum, and its Huang–Rhys factor counts the phonons in its relaxation. A barrier on the curves is the least classical energy at which the two states meet, with the carrier at its band's edge. Tunnelling or a crossing off the line can make a real activation energy far lower, and a repulsive centre's field adds to it. Marcus's is (released − λ)²/4λ, for the mean relaxation energy λ, where the two are within twofold. A capture is inverted if it releases more than the final charge's relaxation energy. Light's energies are vertical ones, between the level and that band's edge. They're given where they lie in the gap and both charges keep the carrier on the defect, and don't show that it glows. A width is at half height, for a Gaussian. It takes one vibration along the line for all those in the cell, and so is narrower than they would give wherever soft and stiff ones both take part. A cross-section is for direct capture by many phonons alone, into one final structure, and is the coefficient over √(3kT/m), with the density-of-states mass. It leaves out capture through excited or hydrogen-like states, other vibrations, Auger capture and light, so a real one can be far larger. The carrier is taken to be in its band, though many oxides trap holes by themselves. A host's atom between the sites, with an empty site beside it, has sometimes just swung aside by about 1 Å, with its bonds whole. A small v is a vacancy.", "notes_with_values_in_HSE06_unless_they_name_another_method": ["Some of these results are doubtful; see the notes after them."], "band_gap_eV": {"HSE06": 7.82, "DD-r²SCAN": 10.58, "HISS": 8.97, "r²SCAN": 6.61}, "level_above_valence_band_eV": {"HSE06": 4.74, "DD-r²SCAN": 6.3, "HISS": 5.37, "r²SCAN": 3.95}, "distance_between_the_minima_u½Å": {"HSE06": 3.71, "DD-r²SCAN": 9.74, "HISS": 3.76, "r²SCAN": 3.96}, "longest_move_of_an_atom_Å": {"HSE06": 0.53, "DD-r²SCAN": 1.19, "HISS": 0.53, "r²SCAN": 0.58}, "part_of_each_relaxation_energy_from_ions_beyond_the_cell_eV": 0.33, "states": [{"charge": -1, "net_spin_μB": 1, "structure_in_HSE06": "One O lies between the sites, with 2 Si at 1.70 to 1.82 Å and 1 O at 1.98 Å.", "relaxation_energy_eV": {"HSE06": 1.86, "DD-r²SCAN": 2.16, "HISS": 2.0, "r²SCAN": 1.67}, "phonon_energy_meV": {"HSE06": 30, "DD-r²SCAN": 26, "HISS": 30, "r²SCAN": 28}, "Huang_Rhys_factor": {"HSE06": 53.0, "DD-r²SCAN": 73.0, "HISS": 58.0, "r²SCAN": 51.0}}, {"charge": -2, "net_spin_μB": 0, "structure_in_HSE06": "One O lies between the sites, with 2 Si at 1.68 to 1.71 Å. Of the host's other atoms, these have drawn together: Si–Si from 3.06 to 2.53 Å.", "relaxation_energy_eV": {"HSE06": 2.2, "DD-r²SCAN": 2.51, "HISS": 2.3, "r²SCAN": 2.11}, "phonon_energy_meV": {"HSE06": 37, "DD-r²SCAN": 33, "HISS": 38, "r²SCAN": 36}, "Huang_Rhys_factor": {"HSE06": 53.0, "DD-r²SCAN": 68.0, "HISS": 55.0, "r²SCAN": 53.0}}], "electron_capture": {"reaction": "O_i(-1) + e⁻ → O_i(-2)", "centre": "repulsive", "energy_released_eV": {"HSE06": 3.08, "DD-r²SCAN": 4.29, "HISS": 3.61, "r²SCAN": 2.66}, "barrier_on_the_curves_eV": {"DD-r²SCAN": "not found, as the level stops moving", "r²SCAN": 0.04}, "Marcus's_barrier_eV": {"HSE06": 0.14, "DD-r²SCAN": 0.41, "HISS": 0.25, "r²SCAN": 0.08}, "emitted_light_eV": {"HSE06": 0.88, "DD-r²SCAN": 1.78, "HISS": 1.31, "r²SCAN": 0.55}, "its_width_at_0_K_eV": {"HISS": 0.74}, "absorbed_light_that_frees_the_carrier_eV": {"HSE06": 4.94, "DD-r²SCAN": 6.45, "HISS": 5.61, "r²SCAN": 4.33}, "doubts_on_the_cross_section": "With the coupling at O_i(-1) instead, HSE06 gives 1.6e-22 cm². A point charge overstates the repulsion of so heavy or weakly screened a carrier.", "direct_multiphonon_cross_section_at_300_K_cm²": {"HSE06": 6.7e-20, "HISS": 4.6e-21, "r²SCAN": 3.2e-19}, "its_range_among_the_hybrids_in_decades": 1.2, "in_HSE06": {"coupling_eV_per_u½Å": 0.037, "coupling_taken_at": "O_i(-2)", "Sommerfeld_factor_at_300_K": 3.5e-05, "coefficient_at_300_K_cm³_per_s": 1.1e-12, "cross_section_cm²": {"150 K": 1.5e-21, "450 K": 4.6e-19}, "its_activation_energy_near_300_K_eV": 0.13}}, "hole_capture": {"reaction": "O_i(-2) + h⁺ → O_i(-1)", "centre": "attractive", "energy_released_eV": {"HSE06": 4.74, "DD-r²SCAN": 6.3, "HISS": 5.37, "r²SCAN": 3.95}, "barrier_rests_on_an_extended_curve_in": "HSE06, DD-r²SCAN and HISS", "barrier_on_the_curves_eV": {"DD-r²SCAN": "over 2.5", "r²SCAN": "not found, as the level stops moving"}, "Marcus's_barrier_eV": {"HSE06": 0.91, "DD-r²SCAN": 1.68, "HISS": 1.21, "r²SCAN": 0.56}, "emitted_light_eV": {"HSE06": 2.88, "DD-r²SCAN": 4.13, "HISS": 3.37, "r²SCAN": 2.28}, "its_width_at_0_K_eV": {"HSE06": 0.62, "DD-r²SCAN": 0.57, "HISS": 0.67}, "absorbed_light_that_frees_the_carrier_eV": {"HSE06": 6.94, "DD-r²SCAN": 8.8, "HISS": 7.66, "r²SCAN": 6.06}, "doubts_on_the_cross_section": "An attractive centre often captures much faster through its hydrogen-like states.", "direct_multiphonon_cross_section_at_300_K_cm²": {"HSE06": 2e-24, "HISS": "under 1e-24"}, "in_HSE06": {"coupling_eV_per_u½Å": 0.019, "coupling_taken_at": "O_i(-1)", "Sommerfeld_factor_at_300_K": 130.0, "coefficient_at_300_K_cm³_per_s": 1.1e-17, "cross_section_cm²": {"150 K": "under 1e-24", "450 K": 1.5e-23}, "its_activation_energy_near_300_K_eV": 0.1}}, "agreement_between_methods": {"the_level_lies": {"in the gap's upper half": "HSE06, DD-r²SCAN, HISS and r²SCAN"}, "the_lower_barrier_on_the_curves_is": {"the electron's": "HSE06 and HISS"}, "the_electron's_capture_is": {"inverted": "HSE06, DD-r²SCAN, HISS and r²SCAN"}, "the_hole's_capture_is": {"inverted": "HSE06, DD-r²SCAN, HISS and r²SCAN"}, "range_of_λ_among_the_hybrids_as_percent_of_its_mean": 14}, "atoms_in_HSE06": {"orbital_that_takes_the_carrier": "By Löwdin's projections at x = 0.4 and one k-point, which can make like atoms differ, it has 50% on O1 (mostly p) and 45% on O2 (mostly p), and 0% on the half of the atoms that is furthest from the defect.", "bonds_and_near_distances_that_change_most_Å_from_-1_to_-2": ["Si1–Si2 2.799 → 2.530", "O1–O2 1.98 → 2.24", "O1–Si2 1.825 → 1.714", "Si1–O4 1.662 → 1.736", "Si1–O2 1.796 → 1.723", "Si2–O5 1.694 → 1.766", "O3–Si2 1.654 → 1.706"], "columns": "atom | place at x = 0, in Å from the defect's middle | move to x = 1, in Å | moments at x = 0 and 1, in μB | Bader charges likewise", "nearest_atoms": ["O1 | 0.00 0.00 0.00 | -0.04 -0.42 -0.32 | 0.51 0.00 | -1.22 -1.65", "Si1 | -1.52 0.61 -0.44 | 0.07 -0.12 0.09 | 0.01 0.00 | 3.34 3.32", "Si2 | -0.34 -1.23 1.30 | 0.00 0.05 -0.12 | 0.01 0.00 | 3.34 3.33", "O2 | -1.55 -0.06 1.22 | 0.05 0.10 0.08 | 0.44 0.00 | -1.30 -1.65", "O3 | -0.29 -2.51 0.25 | -0.05 -0.20 0.18 | 0.00 0.00 | -1.67 -1.66", "O4 | -2.42 1.93 0.03 | 0.00 -0.04 -0.03 | 0.00 0.00 | -1.67 -1.66"]}, "curves_in_HSE06": {"columns": "x | Q in u½Å | the cell's energy in eV above its own minimum, of O_i(-1) | of O_i(-2). Brackets mark a point that the curve leaves out, as one charge's electrons are changing their state there or before it, and a dash one that wasn't obtained.", "points": ["-1.39 | -5.16 | 2.601 | (7.196)", "-1.01 | -3.73 | 1.390 | 5.635", "-0.64 | -2.38 | 0.587 | 4.217", "-0.30 | -1.11 | 0.133 | 2.914", "0.00 | 0.00 | 0.000 | 1.864", "0.20 | 0.74 | 0.061 | 1.252", "0.40 | 1.48 | 0.249 | 0.736", "0.60 | 2.22 | 0.565 | 0.341", "0.80 | 2.96 | 1.004 | 0.089", "1.00 | 3.71 | 1.531 | 0.000", "1.25 | 4.65 | (2.164) | 0.154", "1.50 | 5.55 | – | 0.613", "1.74 | 6.45 | – | 1.410", "1.99 | 7.39 | – | 2.606"]}, "host_crystal": {"primitive_cell_Å": ["4.9192 0.0000 0.0000", "-2.4596 4.2602 0.0000", "0.0000 0.0000 5.4160"], "supercell_matrix": [[-2, 1, 0], [-2, -3, 0], [2, 1, 2]], "nearest_image_Å": 13, "means_over_directions_in_r²SCAN": {"optical_permittivity": 2.4, "static_permittivity": 4.5, "mean_longitudinal_optical_phonon_meV": 124}, "masses_of_one_band_and_valley_in_HSE06": {"electron": {"density_of_states": 0.49, "harmonic_mean": 0.49}, "hole": {"density_of_states": 4.2, "harmonic_mean": 3.0}}}, "notes_on_the_results": {"notes_with_values_in_HSE06_unless_they_name_another_method": ["This O_i(-2) lies 0.18 eV above the lowest that was found at that charge, and so is metastable. The level between the two charges' lowest states is at 4.56 eV from the valence band's edge.", "In DD-r²SCAN an atom ended over 0.25 Å from its start, so the values are for another structure than HSE06's.", "In DD-r²SCAN the level stops moving along the line before it reaches the conduction band. An excited state, which an extended curve may follow, or other motions could still take it there, so this doesn't show that electrons are captured slowly.", "In DD-r²SCAN a curve has a hump between the minima, so the straight line is a poor path, and its barriers, phonon energies and cross-sections may be far off.", "In r²SCAN the level stops moving along the line before it reaches the valence band. An excited state, which an extended curve may follow, or other motions could still take it there, so this doesn't show that holes are captured slowly.", "In r²SCAN the carrier changes its orbital on the defect between the minima. The curves keep to one orbital, so barriers beyond that change are less sure.", "A level that involves a strongly relaxed state can depend on the cell. "]}, "run_times": ["HSE06 relaxation and search for lower electronic states in our DFT code, 3 runs (145 atoms): 22 to 24 s each on one H200.", "HSE06 relaxation and search for lower electronic states in our DFT code (145 atoms): 16 s on one H100.", "HSE06 in our DFT code: both charges' relaxations, the points of both curves, and the searches for lower electronic states (145 atoms): 131 s on one H200.", "HSE06 relaxation of the perfect supercell, and band edges in the primitive cell, in our DFT code (144 atoms): 15 s on one H200.", "HSE06 electron–phonon couplings with the band edges in our DFT code (145 atoms): 102 s on one H200.", "DD-r²SCAN in our DFT code: both charges' relaxations, the points of both curves, and the searches for lower electronic states (145 atoms): 288 s on one H200.", "DD-r²SCAN relaxation of the perfect supercell, and band edges in the primitive cell, in our DFT code (144 atoms): 14 s on one H200.", "HISS in our DFT code: both charges' relaxations, the points of both curves, and the searches for lower electronic states (145 atoms): 153 s on one H200.", "HISS relaxation of the perfect supercell, and band edges in the primitive cell, in our DFT code (144 atoms): 24 s on one H200.", "r²SCAN in our DFT code: both charges' relaxations, the points of both curves, and the searches for lower electronic states (145 atoms): 337 s on 32 vCPUs (AMD EPYC).", "r²SCAN relaxation of the perfect supercell, and band edges in the primitive cell, in our DFT code (144 atoms): 10 s on 32 vCPUs (AMD EPYC)."]}